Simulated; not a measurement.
{"formula": "LiBaB9O15", "space_group": "R3c", "property": "electronic permittivity and Born charges", "method": {"name": "HSE06 perturbation theory, with the ions held, on the structure from r²SCAN", "program": "dft", "known_error": "In our tests of HSE06 on 19 crystals without moments, the electronic permittivity was typically 2% from the measured one, and at worst 35% too low."}, "notes": ["The indices and the reflectance, at normal incidence, hold well below the gap and above the vibrations, and the polarisability is by Clausius and Mossotti's relation. A single permittivity is a mean over directions, and the single index and the reflectance follow from the mean electronic permittivity. The principal indices are listed lowest first, and the birefringence is their spread.", "Tensors have x along a and y in the plane of a and b, and a Born tensor is that of the atom at its site's listed position, with a row for each direction of the field. An element's sites are numbered in the structure's order.", "The structure's stability wasn't tested in HSE06.", "The remaining notes are on the crystal's structure and ground state.", "The gap in r²SCAN is typically 20 to 30% too narrow, by our tests."], "values": {"electronic_permittivity": 2.35, "refractive_index": 1.53, "principal_refractive_indices": [1.528, 1.528, 1.545], "birefringence": 0.017, "reflectance_below_the_gap": 0.044, "electronic_polarisability_Å3_per_formula_unit": 22.1, "electronic_permittivity_tensor": [[2.34, 0, 0], [0, 2.34, 0], [0, 0, 2.39]], "born_charges_e": [{"site": "Li", "mean": 1.12, "tensor": [[1.21, -0.01, 0], [0.01, 1.21, 0], [0, 0, 0.92]]}, {"site": "Ba", "mean": 2.73, "tensor": [[2.91, -0.02, 0], [0.02, 2.91, 0], [0, 0, 2.36]]}, {"site": "B1", "mean": 2.4, "tensor": [[2.19, -0.27, -0.12], [-0.26, 2.5, -0.07], [0.3, 0.15, 2.53]]}, {"site": "B2", "mean": 2.1, "tensor": [[1.55, -0.53, -1.02], [-0.5, 2.22, -0.2], [-0.92, -0.2, 2.54]]}, {"site": "B3", "mean": 2.08, "tensor": [[1.53, 0.51, 1.02], [0.47, 2.24, -0.18], [0.91, -0.18, 2.47]]}, {"site": "O1", "mean": -1.56, "tensor": [[-1.49, -0.54, -0.61], [-0.49, -1.88, -0.16], [-0.51, -0.17, -1.3]]}, {"site": "O2", "mean": -1.56, "tensor": [[-1.51, 0.55, 0.6], [0.5, -1.87, -0.16], [0.5, -0.18, -1.3]]}, {"site": "O3", "mean": -1.63, "tensor": [[-1.45, 0.08, -0.37], [0.17, -1.4, 0.78], [-0.44, 0.64, -2.03]]}, {"site": "O4", "mean": -1.51, "tensor": [[-1.17, -0.14, -0.79], [-0.14, -1.36, 0.42], [-0.74, 0.39, -2.0]]}, {"site": "O5", "mean": -1.62, "tensor": [[-1.52, 0.12, -0.86], [0.05, -1.33, -0.03], [-0.78, 0.1, -2.0]]}]}, "structure": {"cell": {"a": 11.001, "c": 17.074}, "sites": [["Li", "6a", 0, 0, -0.0001], ["Ba", "6a", 0, 0, 0.2389], ["B", "18b", -0.0014, 0.43, 0.4831], ["B", "18b", 0.0656, 0.2684, 0.4222], ["B", "18b", 0.1296, 0.3984, 0.2111], ["O", "18b", 0.0168, 0.2682, 0.2053], ["O", "18b", 0.079, 0.3972, 0.4273], ["O", "18b", 0.1048, 0.5513, 0.0267], ["O", "18b", 0.1603, 0.4958, 0.1506], ["O", "18b", 0.2184, 0.4405, 0.2729]], "relaxed_in": "r²SCAN", "starting_structure": "a measured one from the Crystallography Open Database"}, "ground_state": {"method": "r²SCAN", "program": "dft", "energy_above_hull_meV_per_atom": 0, "magnetic_order": "none"}, "run_times": {"this_property": ["HSE06 single point (52 atoms, 9 k-points): 66 s on 16 vCPUs (Intel Xeon).", "HSE06 DFPT permittivity and Born charges with their ground state (52 atoms, 9 k-points, further k-points of its own for the field's response): 3.2 min on 32 vCPUs (Intel Xeon).", "Together these used 2.0 vCPU-hours."]}}